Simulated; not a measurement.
{"formula": "Nb12RhPt3", "space_group": "Pmmm", "property": "optical response and colour of a metal", "method": {"name": "r²SCAN", "program": "dft", "known_error": "In our tests on 21 metals, its reflectance near 633 nm missed the measured one by 4 percentage points in the median, but by 19 to 28 in copper, TiN and AuAl₂, and in an earlier test by 38 in VN."}, "notes": ["The spectrum is that of independent particles, without local fields or spin–orbit coupling. The free electrons' damping isn't calculated, but taken as 0.1 eV. The transitions between bands are smeared by 0.1 eV, and their lifetimes, which would smooth peaks and dips, are left out.", "A reflectance is a flat surface's at normal incidence, and the colour is that of its mirror reflection in daylight. They and ε are means over polarisations. The film is free-standing and has that mean ε, and the sunlight is AM1.5G. The sphere is far smaller than the wavelength, and a value for a range is a mean over photon energy. The dip is the lowest clear local minimum from 390 to 750 nm, and its place is only rough.", "The lowest plasmon is taken as the first energy at which ε₁ rises through zero with an ε₂ under 2, or under 5 if that zero is sharp. The strongest peak of energy loss can lie far higher. Over 8 eV ε₁ often grazes zero, so the plasmon can be many eV wide, and another zero could have counted. Its energy hasn't been tested against measurement."], "values": {"unscreened_plasma_energy_of_free_electrons_eV": 2.51, "least_unscreened_plasma_energy_over_polarisations_eV": 2.41, "polarisation_of_plasmon_and_onset": "none, as they are those of the mean ε", "lowest_plasmon_eV": 14.02, "interband_onset_eV": null, "reflectance_percent": {"450 nm": 66, "550 nm": 66, "633 nm": 65, "650 nm": 66}, "permittivity_at_633_nm": {"ε1": -4.9, "ε2": 36}, "dip_in_reflectance": {"wavelength_nm": 600, "reflectance_percent": 64}, "interband_ε2": {"0.5 eV": 119, "0.75 eV": 89, "1 eV": 62, "1.25 eV": 51, "1.5 eV": 50, "2 eV": 35, "3 eV": 18, "5 eV": 12}, "plasmonic_quality_−ε1/ε2_at_633_nm": 0.14, "colour_CIELAB": {"L*": 85, "a*": -3, "b*": -1, "C*": 3}, "sunlight_absorbed_by_an_opaque_piece_percent": 32, "daylight_through_a_10_nm_film_percent": 10, "width_of_hyperbolic_range_eV": 0.0, "absorption_of_a_small_sphere_in_water_um2_per_um3": {"400 to 700 nm": 9.3, "700 to 1350 nm": 2.8}, "mean_interband_ε2_from_800_to_2500_nm": 71}, "structure": {"cell": {"a": 5.166, "b": 5.164, "c": 10.332}, "sites": [["Nb", "2m", 0, 0.2515, 0], ["Nb", "2n", 0, 0.2498, 0.5], ["Nb", "2s", 0.5, 0, 0.1242], ["Nb", "2s", 0.5, 0, 0.3748], ["Nb", "4x", 0.2508, 0.5, 0.2485], ["Rh", "1f", 0.5, 0.5, 0], ["Pt", "1h", 0.5, 0.5, 0.5], ["Pt", "2q", 0, 0, 0.2504]], "relaxed_in": "r²SCAN", "starting_structure": "a guess, made by putting other elements into another crystal's structure, and relaxing or resizing it with learned potentials"}, "ground_state": {"method": "r²SCAN", "program": "dft", "energy_above_hull_meV_per_atom": 0, "magnetic_order": "none"}, "notes_on_the_results": {"notes": ["The free electrons' plasma energy is 2.51 eV (2.6 along a, 2.5 along b and 2.4 along c). The mean ε₁ first rises through zero at 1.30 eV, but with an ε₂ of 50 that is too damped to count as a plasmon. The lowest zero that is sharp, or has little loss, is the plasmon at 14.02 eV.", "Up to 8 eV, the mean ε₂ of the transitions between bands has a local peak of 14 at 4.6 eV. It is already over 1 at 0.3 eV, the lowest energy that is looked at, so no onset is given. A clear window, in which it stays under 1 just above the plasmon, is looked for only where the plasmon lies under 5 eV.", "Between 0.5 and 5 eV, a small sphere of it in water absorbs with its most prominent peak at 4.09 eV, where its cross-section for each volume is 40 μm² per μm³ and ε is −2.0 + 10i for the polarisation that absorbs most. The sphere's plasmon needs ε₁ near −3.5 and a small ε₂.", "From 0.54 eV to 0.61 eV, ε₁ is negative for one polarisation and positive for another. But to count as hyperbolic it has to be larger in size than ε₂ in both, and no such range is 0.05 eV wide. Within that stretch it comes nearest at 0.56 eV, where ε is −2.3 + 115i along a, −1.1 + 114i along b and 1.3 + 114i along c."]}, "run_times": {"this_property": ["r²SCAN single point with independent-particle optics (16 atoms, 216 k-points, 277 bands, k·p interpolation between the k-points): 5.0 min on 4 vCPUs (AMD EPYC)."]}}